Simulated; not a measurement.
{"material": "amorphous Hf₄₈Sr₂₂Al₂₀Ba₁₀ oxide", "nominal_atomic_percent": {"Al": 7.75, "Ba": 3.88, "Hf": 18.6, "O": 61.24, "Sr": 8.53}, "how_its_cells_were_made": "The learned potential PET-MAD-S 1.6 cooled 6 melts of about 102 atoms (starting temperature 4400 to 4500 K) at 96 to 99 K/ps, with its pressure corrected to DFT's, to 45% of their starting temperature, and then to 300 K in a few ps. VASP, in r²SCAN+rVV10 without spin, then relaxed each glass's atoms and volume at 0 K. Springs kept the hot anions from pairing. So fast a quench leaves more disorder than a real glass has, and the composition may really crystallise or unmix.", "cell": "Number 3 of 6. One cell's values scatter about the glass's.", "atoms_in_the_cell": {"Al": 8, "Ba": 4, "Hf": 19, "O": 63, "Sr": 9}, "structure": {"method": "A learned potential's quench, last relaxed in r²SCAN+rVV10 by our DFT code.", "cubic_cell_side_angstrom": 11.442, "positions_angstrom": {"Al": [[10.74, 1.9, 3.02], [6.56, 4.31, 2.41], [3.94, 5.27, 3.55], [1.97, 2.68, 4.4], [0.62, 2.77, 7.65], [10.8, 7.99, 9.17], [8.48, 7.62, 6.87], [3.63, 7.94, 1.21]], "Ba": [[2.76, 8.96, 9.39], [11.0, 4.69, 4.96], [8.28, 1.05, 8.75], [2.23, 4.2, 1.16]], "Hf": [[6.56, 9.62, 2.25], [7.74, 2.05, 4.75], [7.97, 1.18, 1.48], [11.33, 7.56, 1.0], [0.5, 0.24, 9.02], [4.64, 8.5, 4.57], [1.54, 7.42, 3.42], [4.32, 5.78, 9.81], [9.57, 10.17, 10.89], [0.84, 5.45, 9.31], [5.71, 2.92, 7.08], [3.44, 1.72, 10.01], [5.75, 10.37, 10.83], [5.78, 8.28, 7.57], [7.92, 6.94, 11.12], [6.8, 4.0, 10.54], [7.82, 10.26, 5.18], [10.02, 10.08, 2.88], [6.56, 5.74, 5.61]], "O": [[4.24, 1.95, 7.94], [9.76, 2.41, 4.43], [7.75, 9.26, 6.99], [1.16, 10.89, 7.26], [11.22, 0.21, 3.15], [5.0, 0.53, 10.09], [7.14, 6.64, 7.58], [8.07, 0.3, 3.54], [8.62, 5.12, 10.18], [2.65, 8.84, 4.32], [0.05, 7.0, 10.55], [4.75, 3.8, 10.4], [4.43, 9.29, 6.48], [4.82, 4.18, 2.5], [3.13, 1.8, 0.55], [9.17, 8.21, 10.16], [5.89, 10.15, 4.2], [2.86, 1.23, 4.14], [8.16, 0.58, 6.12], [0.33, 6.02, 2.25], [6.14, 11.37, 1.36], [6.24, 6.08, 10.26], [4.57, 6.37, 4.78], [9.83, 9.95, 5.03], [1.64, 2.1, 8.9], [7.56, 3.72, 5.98], [1.11, 6.64, 5.17], [7.02, 3.28, 8.63], [10.75, 1.61, 7.86], [11.09, 8.35, 3.18], [6.44, 7.8, 5.4], [7.54, 2.31, 11.32], [4.34, 7.0, 8.19], [1.84, 8.37, 1.43], [5.76, 1.81, 5.38], [10.35, 0.45, 10.34], [2.66, 4.94, 8.96], [7.05, 5.33, 3.72], [1.13, 2.66, 5.97], [5.12, 4.69, 6.66], [3.51, 6.8, 11.24], [2.16, 11.41, 10.16], [9.73, 2.11, 1.64], [8.8, 10.76, 1.32], [10.9, 9.57, 0.94], [9.99, 7.53, 7.69], [11.42, 4.43, 7.78], [7.71, 10.73, 10.37], [4.95, 8.37, 2.5], [7.06, 2.61, 2.78], [11.19, 9.7, 9.4], [4.07, 9.51, 0.31], [5.52, 9.28, 9.2], [3.13, 6.46, 2.52], [6.93, 8.53, 0.57], [0.47, 4.33, 10.84], [8.76, 6.34, 5.65], [9.4, 6.8, 1.05], [0.71, 2.92, 3.15], [8.17, 9.07, 3.32], [1.02, 7.32, 8.31], [7.28, 4.93, 0.97], [2.78, 4.24, 4.35]], "Sr": [[9.91, 4.27, 0.58], [10.91, 0.57, 5.73], [8.9, 4.79, 7.86], [8.85, 6.86, 3.35], [2.88, 5.66, 6.58], [1.91, 10.99, 1.13], [0.36, 8.66, 6.32], [3.49, 0.23, 6.25], [4.67, 1.62, 2.68]]}}, "density": {"method": "The volume that VASP's r²SCAN+rVV10 gave after the learned potential's quench.", "known_error": "It was 4% from the measured density (root mean square) in 45 oxide glasses and dense films.", "g_per_cm3": 6.6}, "thermal_conductivity": {"method": "Calculated by the harmonic theory of Allen and Feldman, in r²SCAN+rVV10 without spin, by our plane-wave PAW DFT code. That relaxed the cell's atoms again at its volume, to 0.003 eV/Å, and found its force constants by perturbation theory, at 500 eV and Γ. They were interpolated to 4×4×4 wavevectors, with the long-ranged forces of the Born charges. A mode's diffusivity sums its couplings to the others by the heat flux, and we gave that sum's delta function a Gaussian's standard deviation of 1 meV, which is four spacings of the lower half of the modes. The modes have Bose–Einstein statistics, and the structure is frozen at every temperature. Anharmonicity, the long free paths of sound waves, any electrons' heat and a film's interfaces are left out.", "known_error": "It usually reads low, and it failed its check on films. For about 55 bulk oxide glasses at room temperature, it gave a median 0.8 of the measured value, and 0.65 to 1.1 for eight in ten. About a quarter of those were measured as diffusivities, which we multiplied by our own heat capacities. For 19 oxide and nitride films the median was 0.8 too, but that range was 0.5 to 1.6, and it predicted the changes between one laboratory's films no better than assuming none. In–Zn and In–Ga–Zn oxides read 0.45 to 0.75, and no oxide of Hf or Zr could be checked. Other temperatures are nearly unchecked, and the cold values can be much lower still, as Si₃N₄'s was at 100 K.", "at_300_k_w_per_m_k": 0.668, "along_x_y_and_z_at_300_k_w_per_m_k": [0.662, 0.63, 0.71], "by_temperature_w_per_m_k": {"100 K": 0.352, "150 K": 0.471, "200 K": 0.559, "250 K": 0.622, "300 K": 0.668, "400 K": 0.725, "500 K": 0.756, "600 K": 0.775}}, "dielectric_response": {"method": "Perturbation theory in r²SCAN+rVV10 by our DFT code, on a shifted 2×2×2 mesh, with the ions' part from the harmonic modes at Γ. One soft mode can dominate that part in a cell.", "known_error": "These weren't themselves checked against measurements. In 356 oxide cells both constants were a median 2% above those of a method in VASP, whose static constant erred by about 25% against measured oxides. That one was 1.6 to 1.8 times too high for five of nine films with much La or Zr, and only 0.4 to 0.6 of the four highest measured constants, those of Nb₂O₅, SrTa₂O₆, LaLuO₃ and a bismuth borate.", "electronic_dielectric_constant": 3.56, "static_dielectric_constant": 15.6, "mean_born_charges_e": {"Al": 2.74, "Ba": 2.73, "Hf": 4.6, "O": -2.27, "Sr": 2.54}}, "run_times": ["r²SCAN+rVV10 relaxation, perturbation theory with a field and Allen–Feldman sums in our DFT code (103 atoms): 823 s on 16 vCPUs (AMD EPYC)."]}